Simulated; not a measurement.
{"formula": "Ge4Se3S", "space_group": "P-1", "property": "point defect", "of": {"defect": "Se on S's site"}, "method": {"name": "DD-RSH-CAM supercell at one k-point, with the atoms relaxed from where r²SCAN+rVV10 left them after a search in PBEsol, and corrected for its size, with r²SCAN+rVV10's changes of energy in a larger supercell of 144 atoms", "program": "VASP 6.6.1, with our DFT code for the band gap and the permittivities, and pydefect 0.10.1 for the correction", "known_error": "This sort of defect wasn't checked systematically, but donors' levels deeper than 0.1 eV were 0.4 eV from measured ones on average, and anion vacancies' 0.2 eV; those tests had no larger supercell and no relaxation in the hybrid."}, "notes": ["Charges from +2 to −2 were calculated, in a supercell of 64 atoms whose images lie 11.8 Å apart. There, at one mean-value k-point, away from Γ, VASP relaxed 23 defect structures with PBEsol, and then, with r²SCAN+rVV10, the best at each charge that the defect held. A relaxation stops, often at its first step in the second functional, once it is predicted to gain under 4 meV more in the first or 8 meV in the second, and that gain is counted. One that runs out of steps may have up to 50 meV left. The size correction (after Kumagai and Oba) uses a static permittivity of 17 to 22 by axis.", "An electron that might trap itself beside it wasn't sought. Only the nearest neighbours are listed, so longer bonds may be left out.", "The remaining notes are on the crystal's structure and ground state.", "The gap in r²SCAN+rVV10 is typically 20 to 30% too narrow, by our tests."], "values": {"host_band_gap_eV": 1.45, "stable_charges": [0], "transition_levels": []}, "structure": {"cell": {"a": 5.877, "b": 5.877, "c": 11.481, "alpha": 101.78, "beta": 102.24, "gamma": 100.62}, "sites": [["Ge", "2i", 0.1279, 0.2457, 0.1247], ["Ge", "2i", 0.2415, 0.6162, 0.6207], ["Ge", "2i", 0.244, 0.8698, 0.3799], ["Ge", "2i", 0.3624, 0.255, 0.8678], ["Se", "2i", 0.2074, 0.6968, 0.1511], ["Se", "2i", 0.2975, 0.8065, 0.8499], ["Se", "2i", 0.3034, 0.2988, 0.3547], ["S", "2i", 0.1889, 0.2113, 0.6501]], "relaxed_in": "r²SCAN+rVV10", "starting_structure": "an ordered model of a disordered alloy, made by putting other elements into a structure from the Materials Project or the Crystallography Open Database and relaxing it with the learned potential PET-OMat"}, "ground_state": {"method": "r²SCAN+rVV10", "program": "our DFT code", "energy_above_hull_meV_per_atom": 31, "magnetic_order": "none"}, "notes_on_the_results": {"notes": ["VASP then relaxed the perfect cell and one of the defect's structures in DD-RSH-CAM, on the same lattice but without dispersion forces. The perfect cell's atoms moved by up to 0.03 Å, which gained 0.08 eV, and the defect's structures were given the same moves beforehand. The valence-band top is the perfect cell's highest level, moved by r²SCAN's step from its k-point to the true top. The gap of 1.45 eV is DD-RSH-CAM's by our DFT code on r²SCAN's structure, plus the 0.04 eV by which relaxing widened it at the cell's k-point. DD-RSH-CAM's share of exact exchange falls from 100% at short range to 8% at long range, which is the inverse of the crystal's electronic permittivity, and is half way between at 0.4 Å.", "With r²SCAN+rVV10, VASP also relaxed the states that are stable or nearly so in a larger supercell, of 144 atoms whose images lie 15.6 Å apart, and corrected them likewise. That changed their energies by +0.01 eV at 0. DD-RSH-CAM wasn't run in that cell, and its energies at those charges are given the same changes.", "The defect is neutral at every Fermi level, with no level found in the gap. No positive state was found to be stable in the gap. No negative state was found to be stable in the gap.", "Counting from the valence-band top, the study from r²SCAN+rVV10's energies, in HSE06's gap of 1.5 eV, has no level in the gap.", "At a charge of 0, it has 3 Ge at 2.55 Å, where S had 3 Ge at 2.42 Å.", "The defect's own relaxation in DD-RSH-CAM gained 0.00 eV at 0."]}, "run_times": {"this_property": ["Our DFT code, r²SCAN DFPT permittivity and Born charges with their ground state (16 atoms, 84 k-points, 216-point k-mesh for the density and further k-points of its own for the field's response): 14 s on one H100 GPU.", "Our DFT code, RPA@r²SCAN dielectric matrix at one q-point with its ground state (16 atoms, 2 k-points, 1,537 empty bands, 150 eV screening cutoff): 32 s on 16 vCPUs (AMD EPYC).", "Our DFT code, DD-RSH-CAM single point (16 atoms, 60 k-points): 3.9 min on 32 vCPUs (AMD EPYC).", "Our DFT code, DD-RSH-CAM's screened stand-in single point with band energies (16 atoms, 60 k-points, bands at 9 k-points): 11 min on 32 vCPUs (Intel Xeon).", "Our DFT code, r²SCAN single point (16 atoms, 32 k-points): 13 s on 4 vCPUs (AMD EPYC).", "Our DFT code, r²SCAN single point (16 atoms, 140 k-points): 18 s on 16 vCPUs (AMD EPYC).", "Our DFT code, r²SCAN single point with band energies, 3 runs (16 atoms): from 8 s (60 k-points, bands at 4 k-points) to 20 s (32 k-points, bands at 133 k-points) on 16 vCPUs (AMD EPYC), summing to 41 s.", "Our DFT code, r²SCAN single point with band energies (16 atoms, 32 k-points, bands at 15 k-points): 17 s on 4 vCPUs (AMD EPYC).", "Our DFT code, HSE06 single point with band energies (16 atoms, 60 k-points, bands at 9 k-points): 6.8 min on 32 vCPUs (AMD EPYC).", "Our DFT code, r²SCAN DFPT Γ-point phonons, permittivity and Born charges with their ground state (16 atoms, 84 k-points, 216-point k-mesh for the density and further k-points of its own for the field's response): 7.6 min on 16 vCPUs (AMD EPYC).", "pydefect, finite-size charge corrections, 22 runs: 2 to 3 s each on 4 vCPUs (AMD EPYC), summing to 57 s.", "Its runs, timed or not, include those on the perfect crystal, and the semilocal search for the defect's structures."]}}